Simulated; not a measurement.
{"title": "Al dissolved in Ti", "series": ["Al in elemental metals, on the host's site", "Guests in Ti, on the host's site"], "method": "Plane-wave PAW DFT in our DFT code, in a neutral periodic cell of the ideal crystal, of fixed size, at 0 K, with no zero-point energy or spin–orbit coupling. The learned potential PET-OMat-S 1.0 proposed starting structures, and gives none of the values. r²SCAN relaxed them with quicker settings: a 2×2×2 k-mesh, a smearing of 0.2 eV, coarser grids, larger cores for a host's late metals, and plane waves that fade out around 390 eV. r²SCAN's energies are single points at those structures, on a 6×6×5 mesh (interpolated from a coarser one) with that cutoff at 390 eV and a search for lower electronic and magnetic states, and are extrapolated from a smearing of 0.1 eV to none. PBEsol, RPBE and optB86b-vdW gave single points on the coarse mesh, with spin only where r²SCAN has moments and with those structures stretched to each one's own lattice, and take r²SCAN's correction for the mesh.", "definitions": "A solution energy is that of putting one guest atom in the crystal, and is positive where that costs energy. The guest comes from face-centred cubic Al. A removed host atom joins the host. A relaxation volume is by how much the defect would swell the crystal at a fixed shape (which the bulk modulus also assumes), from the cell's pressure. The strain energy is roughly what that swelling would take off the solution energy, and hasn't been taken off. A route's highest saddle includes the making of any vacancy, and so is its activation energy in equilibrium, along its easiest direction. Routes and sites that aren't listed aren't compared, and may be lower.", "known_errors": "These solution energies haven't been checked against measurements. In metals, solutes' activation energies by vacancies were on average 6% off the measured ones, and their differences 74%. That misses our mark for the differences. In tests, a final mesh 1.6 times as dense moved 9 solution energies by 0.03 eV on average (0.9% of their size, and 0.06 eV at most). Cells of twice the size moved 15 solution energies by 0.05 eV on average (1.4% of their size, and 0.19 eV at most). VASP in our DFT code's place moved 9 solution energies by 0.01 eV on average (0.3% of their size, and 0.03 eV at most).", "host": {"name": "Ti", "structure": "hexagonal close-packed", "space_group": "P6_3/mmc (194)", "r²SCAN lattice constants, Å": [2.936, 2.936, 4.639], "r²SCAN bulk modulus, GPa": 117, "supercell": "96 sites, at least 11.74 Å from their images"}, "sites": {"on the Ti site": {"solution energy, eV": {"r²SCAN": -0.98, "PBEsol": -0.89, "RPBE": -0.87, "optB86b-vdW": -0.88}, "agreement": "r²SCAN, PBEsol, RPBE and optB86b-vdW put it from -0.98 to -0.87 eV, a spread of 11% of r²SCAN's value.", "in r²SCAN": {"guest's nearest atoms' distances, Å": {"Ti": [2.85, 2.85, 2.85, 2.85, 2.85, 2.85, 2.91, 2.91, 2.91, 2.91, 2.91, 2.91]}, "guest's moment, μB": 0.0, "relaxation volume, Å³": -2.3, "those distances in the perfect crystal, Å": {"Ti": [2.87, 2.87, 2.87, 2.87, 2.87, 2.87, 2.94, 2.94, 2.94, 2.94, 2.94, 2.94]}, "guest's distance from the site, Å": 0.0, "largest move of a host atom, Å": 0.04, "strain energy of the fixed cell, eV": 0.0, "atoms around the guest (x y z from it, Å)": "Ti 0.00 1.67 2.31; Ti -1.44 -0.84 2.31; Ti -1.44 -0.83 -2.31; Ti 0.00 1.67 -2.31; Ti 1.45 -0.84 2.31; Ti 1.45 -0.84 -2.31; Ti 2.91 0.03 0.00; Ti -1.43 -2.53 0.00; Ti 1.48 2.51 0.00; Ti 1.43 -2.53 0.00; Ti -1.48 2.51 0.00; Ti -2.91 0.03 0.00"}}}, "compared": {"each route's highest saddle over the guest on its lowest site, eV": {"by vacancies": {"r²SCAN": 3.28, "PBEsol": 3.04, "RPBE": 2.93, "optB86b-vdW": 2.97}}}, "run_times": ["r²SCAN relaxation of the perfect supercell, in our DFT code (96 atoms): 96 s on 16 vCPUs (AMD EPYC).", "r²SCAN single points at the full cutoff, on the fine mesh with a search for lower electronic states, and on the coarse mesh, in our DFT code, 2 runs (96 atoms): 514 to 1,154 s each on 16 vCPUs (AMD EPYC).", "single points in PBEsol, RPBE, optB86b-vdW, in our DFT code, 2 runs (96 atoms): 118 s each on 8 vCPUs (AMD EPYC).", "relaxations of a reference crystal or molecule in each functional, in our DFT code, 4 runs (2 to 4 atoms): 5 to 12 s each on 8 vCPUs (AMD EPYC).", "a search for single sites' forms with the learned potential PET-OMat-S 1.0, which only proposes structures (96 atoms): 45 s on 4 vCPUs (AMD EPYC).", "r²SCAN relaxations of one site, in our DFT code (96 atoms): 121 s on 8 vCPUs (AMD EPYC)."]}